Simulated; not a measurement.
{"formula": "Rb3La2NpTe6", "space_group": "C2/m", "property": "orbital make-up of the electronic states", "method": {"name": "r²SCAN+rVV10, with Löwdin's projections of the states", "program": "our DFT code", "known_error": "In our tests on 61 crystals, our DFT code and VASP agreed within 0.05 eV on a centre and 1 point on a share nine times in ten, but another choice of orbitals often changes a share by 10 to 60% of itself, and typically moves a centre by 0.1 eV, or by 0.3 for an early metal's d and 0.7 for a metal's p."}, "notes": ["Our DFT code projects the states on free atoms' orbitals, made orthogonal by Löwdin's method, and our own script averages over energy, so counts and shares are approximate.", "A shell's centre is the mean energy of the middle 80% of its filled states, over all its element's atoms, and its marks are the means around their 10% and 90% points. Its count includes its share of the bonds, so a formally empty shell has one too.", "Energies are from the valence-band top, and states are counted down to −12 eV, or −17 for Rb 4p, La 5d, Np 6d, Te 5s and Te 5p. A shell may have gaps between its marks, so its centre is a mean and needn't be a level. Weight in a distant band can pull a mark far out, and the centre too.", "In reality the 5f states of Np are much changed by spin–orbit coupling and by correlation, which are left out, so their figures are only a rough guide.", "The shares of the highest filled and the lowest empty state are means over any states that are degenerate with them. Those within 0.3 eV can differ, since a flatter band nearby can outweigh that state.", "The rest of the states lies in shells that aren't named, such as most elements' outer s, or in no orbital, as between the atoms. Most metals' empty p shells aren't projected on, so their neighbours' counts and shares take in part of that weight.", "The d shells of La and Np are wide enough to take in part of the neighbours' states, so their weight in the filled states can be too high.", "The f shell of La is empty in the free atom, so its count is mixed in from other states, and its weight in the filled states depends much on the projection.", "These states are calculated without spin–orbit coupling, which would split Rb 4p and Te 5p.", "The remaining notes are on the crystal's structure and ground state.", "A partly filled 5f shell has several states in r²SCAN, and a calculation can end in one that is up to 0.1 eV per atom above the lowest, with another gap and another ranking of the magnetic orders.", "The ground state's moments on neptunium are the spins alone, without the orbital moments that spin–orbit coupling brings. The real moments on neptunium, and their order, may be quite different, or they may vanish.", "With moments on an open 5f shell, the gap in r²SCAN+rVV10 was typically one to two thirds of HSE06's in our tests, both without spin–orbit coupling, which may narrow them.", "With spin–orbit coupling a gap in r²SCAN+rVV10 is usually too narrow, so it needn't be nearer the real one than the gap without.", "r²SCAN+rVV10 can choose the wrong magnetic order, or give one to a crystal that really has none."], "caution": "The crystal's structure or ground state is in some doubt; see the notes after the results.", "values": {"filled_shells": {"Rb 4p": {"electrons_per_atom": 6.0, "centre_eV": -11.38, "lower_mark_eV": -11.5, "upper_mark_eV": -11.0}, "La 5d": {"electrons_per_atom": 1.8, "centre_eV": null, "lower_mark_eV": null, "upper_mark_eV": -1.5}, "La 4f": {"electrons_per_atom": 0.2, "centre_eV": -1.34, "lower_mark_eV": -3.4, "upper_mark_eV": -0.7}, "Np 6d": {"electrons_per_atom": 1.9, "centre_eV": null, "lower_mark_eV": null, "upper_mark_eV": -1.6}, "Np 5f": {"electrons_per_atom": 4.2, "centre_eV": -0.46, "lower_mark_eV": -1.4, "upper_mark_eV": -0.2}, "Te 5s": {"electrons_per_atom": 1.7, "centre_eV": -10.2, "lower_mark_eV": -10.8, "upper_mark_eV": -10.0}, "Te 5p": {"electrons_per_atom": 4.8, "centre_eV": -1.86, "lower_mark_eV": -2.8, "upper_mark_eV": -1.1}}, "shares_within_0.3_eV_of_the_valence_band_top_percent": {"Np 5f": 75, "Te 5p": 19, "La 5d": 2, "La 4f": 1, "the rest": 1}, "shares_within_0.3_eV_of_the_conduction_band_bottom_percent": {"La 5d": 43, "Np 5f": 21, "Np 6d": 16, "Te 5p": 5, "La 4f": 2, "the rest": 13}, "shares_of_the_highest_filled_state_percent": {"Np 5f": 57, "Te 5p": 38, "La 4f": 4, "La 5d": 1, "the rest": 1}, "shares_of_the_lowest_empty_state_percent": {"La 5d": 52, "Np 6d": 25, "Te 5p": 6, "the rest": 17}, "other_spins_edge_below_the_valence_band_top_eV": 0.67, "other_spins_edge_above_the_conduction_band_bottom_eV": 0.13, "top_and_bottom_have_opposite_spins": false}, "structure": {"cell": {"a": 8.111, "b": 14.023, "c": 8.84, "beta": 107.73}, "sites": [["Rb", "2a", 0, 0, 0], ["Rb", "4g", 0, 0.3318, 0], ["La", "4h", 0, 0.1663, 0.5], ["Np", "2d", 0, 0.5, 0.5], ["Te", "4i", 0.2412, 0, 0.7092], ["Te", "8j", 0.2341, 0.3359, 0.7087]], "relaxed_in": "r²SCAN+rVV10", "starting_structure": "a calculated one from the Alexandria database"}, "ground_state": {"method": "r²SCAN+rVV10", "program": "our DFT code", "energy_above_hull_meV_per_atom": 1, "magnetic_order": "ferromagnetic", "kind_of_order_is_decided_in_this_method": false}, "notes_on_the_results": {"notes": ["Part of La 5d lies far down, among the s bands, which pull its lower mark down to −8.6 eV, and can pull its centre too, which comes out at −2.59 eV, so neither is given as a value.", "Part of Np 6d lies far down, among the s bands, which pull its lower mark down to −10.1 eV, and can pull its centre too, which comes out at −2.94 eV, so neither is given as a value.", "The highest energy at which Rb 4p holds most of the states is −11.26 eV, and the next band begins 0.40 eV above that.", "The remaining notes are on the crystal's structure and ground state.", "The magnetic order is undecided, since the lowest states are too close to rank with confidence. The spins lie 8.1 Å or more apart and hardly couple, so they would be paramagnetic at all but the lowest temperatures.", "The gap depends on the order: in r²SCAN+rVV10 and on the same k-points, another state, with opposed spins and no net moment, has a gap that is 0.13 eV wider."]}, "run_times": {"this_property": ["Our DFT code, r²SCAN+rVV10 single point with density of states (12 atoms, 48 k-points, 448-point k-mesh for the density of states, spin-polarised): 2.4 min on 16 vCPUs (AMD EPYC)."]}}